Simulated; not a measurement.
{"formula": "SnO2", "space_group": "P4_2/mnm", "property": "electric field gradients and quadrupole couplings", "method": {"name": "r²SCAN", "program": "dft", "known_error": "In our tests on 74 crystals, 83 quadrupole couplings of various elements lay typically 10% from the measured ones, and within 25% four times in five, though small ones can be far off."}, "notes": ["The gradients are for atoms at rest. Vzz is the tensor's principal value of largest size. A coupling is the size of eQVzz/h, for the isotope's tabulated quadrupole moment Q (Stone, IAEA, INDC(NDS)-0833, 2021).", "Spin–orbit coupling is left out, which can move the gradients at and beside Sn. In our tests it moved some heavy elements' by next to nothing, and Bi's in Bi₂Se₃ by over half.", "The remaining notes are on the crystal's structure and ground state.", "The gap of an oxide of Zn, Cd, In or tetravalent Sn in r²SCAN is often half the real one."], "values": {"sites": {"Sn": {"Vzz_1e21_V_per_m2": 5.4, "asymmetry": 0.72}, "O": {"Vzz_1e21_V_per_m2": -10.5, "asymmetry": 0.12, "Vzz_axis": "at right angles to c", "isotope": "17O", "quadrupole_coupling_size_MHz": 6.48, "highest_NQR_line_MHz": 1.94}}}, "structure": {"cell": {"a": 4.76, "c": 3.201}, "sites": [["Sn", "2a", 0, 0, 0], ["O", "4f", 0.3059, 0.3059, 0]], "relaxed_in": "r²SCAN", "starting_structure": "a calculated one from the Materials Project"}, "ground_state": {"method": "r²SCAN", "program": "dft", "energy_above_hull_meV_per_atom": 0, "magnetic_order": "none"}, "notes_on_the_results": {"notes": ["By Löwdin's projections, O's p orbital along the axis of Vzz holds 1.88 electrons, and the two across it 1.61 each on average. These counts move charge from anions to cations, so they compare only between sites with like neighbours, and to about 0.03 electron. They can explain a change of tens of percent in a gradient, but no smaller one.", "The remaining notes are on the crystal's structure and ground state.", "The crystal's relaxation began in space group Pnnm with 6 atoms in the primitive cell, and ended within 0.03 Å of the higher symmetry of space group P4_2/mnm."]}, "run_times": {"this_property": ["r²SCAN single point with electric field gradients (6 atoms, 504 k-points): 3 s on 4 vCPUs (AMD EPYC).", "r²SCAN single point (6 atoms, 504 k-points): 3 s on 4 vCPUs (AMD EPYC).", "Together these used 24 vCPU-seconds."]}}